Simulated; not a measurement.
{"formula": "BaMg2Hf2O7", "space_group": "I4/mmm", "property": "electric field gradients and quadrupole couplings", "method": {"name": "r²SCAN", "program": "dft", "known_error": "In our tests on 74 crystals, 83 quadrupole couplings of various elements lay typically 10% from the measured ones, and within 25% four times in five, though small ones can be far off."}, "notes": ["The gradients are for atoms at rest. Vzz is the tensor's principal value of largest size. A coupling is the size of eQVzz/h, for the isotope's tabulated quadrupole moment Q (Stone, IAEA, INDC(NDS)-0833, 2021). A site's number counts its element's sites in the structure's order.", "Spin–orbit coupling is left out, which can move the gradients at and beside Hf. In our tests it moved some heavy elements' by next to nothing, and Bi's in Bi₂Se₃ by over half.", "The remaining notes are on the crystal's structure and ground state.", "The gap in r²SCAN is typically 20 to 30% too narrow, by our tests."], "caution": "Some of these results are doubtful; see the notes after them.", "structure": {"cell": {"a": 4.163, "c": 17.52}, "sites": [["Ba", "2a", 0, 0, 0], ["Mg", "4d", 0, 0.5, 0.25], ["Hf", "4e", 0, 0, 0.3823], ["O", "2b", 0, 0, 0.5], ["O", "4e", 0, 0, 0.2631], ["O", "8g", 0, 0.5, 0.1223]], "relaxed_in": "r²SCAN", "starting_structure": "a calculated one from the Alexandria database"}, "values": {"sites": {"Ba": {"Vzz_1e21_V_per_m2": -4.09, "asymmetry": 0.0, "isotope": "137Ba", "quadrupole_coupling_size_MHz": 23.4, "highest_NQR_line_MHz": 11.7}, "Mg": {"Vzz_1e21_V_per_m2": 1.17, "asymmetry": 0.0, "Vzz_axis": "along c (towards a neighbouring O)", "isotope": "25Mg", "quadrupole_coupling_size_MHz": 5.64, "highest_NQR_line_MHz": 1.69}, "Hf": {"Vzz_1e21_V_per_m2": -0.72, "asymmetry": 0.0, "isotope": "177Hf", "quadrupole_coupling_size_MHz": 58.5, "highest_NQR_line_MHz": 12.5}, "O1": {"Vzz_1e21_V_per_m2": -1.1, "asymmetry": 0.0, "isotope": "17O", "quadrupole_coupling_size_MHz": 0.681, "highest_NQR_line_MHz": 0.204}, "O2": {"Vzz_1e21_V_per_m2": -2.34, "asymmetry": 0.0, "isotope": "17O", "quadrupole_coupling_size_MHz": 1.45, "highest_NQR_line_MHz": 0.434}, "O3": {"Vzz_1e21_V_per_m2": 2.18, "asymmetry": 0.89, "isotope": "17O", "quadrupole_coupling_size_MHz": 1.35, "highest_NQR_line_MHz": 0.363}}}, "ground_state": {"method": "r²SCAN", "program": "dft", "energy_above_hull_meV_per_atom": 54, "magnetic_order": "none"}, "notes_on_the_results": {"notes": ["Where the asymmetry is near 1, Vzz's sign and axis say little."]}, "run_times": {"this_property": ["r²SCAN single point with electric field gradients (12 atoms, 243 k-points): 9 s on 4 vCPUs (AMD EPYC)."]}}